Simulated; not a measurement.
{"formula": "Li4TaNb3O12", "space_group": "R3", "property": "spontaneous polarisation and its reversal", "method": {"name": "r²SCAN, by the Berry phase along a path from a relaxed non-polar structure, at 0 K", "program": "The DFT code, with our own scripts for that structure, the path, the branch and the barrier", "known_error": "In our tests on 22 ferroelectric phases, the polarisation at 0 K was typically 28% from the one measured at finite temperature and usually too high, by half or more in all five with barriers under 5 meV per atom. At worst it was 6.6 times the measured one in SrBi₂Ta₂O₉ and 3.5 times in Sn₂P₂S₆, or 1.9 and 2.3 times other published values, which we took up only after seeing those misses. No measurement tests the barrier or the field."}, "notes": ["The polarisation is the change from the reference, a non-polar structure halfway to the reversed crystal, on the one branch that the Berry phase follows over 6 points of a path from there to the crystal, which are interpolated and not relaxed. It is the charge that this route carries, and one that moves other atoms, or turns whole molecules, can give another size or the opposite sign.", "The reference was relaxed with its symmetry held, and is given with its own axes, origin and order of sites.", "The shifts of the crystal's sites run from the reference to the crystal, and are measured from the mean of the O atoms.", "The reference is the top of the path. Another route could be easier.", "The ideal field comes from the path's steepest slope of the energy against the polarisation, with the whole crystal turning over at once. Real crystals switch at far lower fields, by moving the walls between domains, if they don't break down first.", "Of five far references that were found, DFT was given only the two that a learned potential, PET-OMat, chose after relaxing each itself. No value here is the potential's.", "The values leave out spin–orbit coupling.", "The remaining notes are on the crystal's structure and ground state.", "In a wide-gap oxide of Ti, V, Nb, Ta, Mo or W, the gap in r²SCAN is typically 0 to 15% below the measured edge of absorption, by our tests."], "caution": "Some of these results are doubtful; see the notes after them.", "structure": {"cell": {"a": 5.137, "c": 27.725}, "sites": [["Li", "3a", 0, 0, 0], ["Li", "3a", 0, 0, 0.248], ["Li", "3a", 0, 0, 0.4984], ["Li", "3a", 0, 0, 0.7486], ["Ta", "3a", 0, 0, 0.3573], ["Nb", "3a", 0, 0, 0.1076], ["Nb", "3a", 0, 0, 0.6077], ["Nb", "3a", 0, 0, 0.8577], ["O", "9b", 0.0099, 0.3783, 0.4732], ["O", "9b", 0.0105, 0.6318, 0.723], ["O", "9b", 0.0101, 0.6316, 0.2232], ["O", "9b", 0.0108, 0.3799, 0.9732]], "relaxed_in": "r²SCAN", "starting_structure": "an ordered model of a disordered alloy, made by putting other elements into a structure from the Materials Project or the Crystallography Open Database and relaxing it with the learned potential PET-OMat"}, "values": {"spontaneous_polarisation_μC_per_cm2": 77.9, "switching_barrier_upper_bound_meV_per_atom": 25.1, "polar_well_depth_upper_bound_meV_per_atom": 25.1, "ideal_switching_field_upper_bound_MV_per_cm": 10.4, "its_components_along_the_axes_μC_per_cm2": {"c": 77.9}, "quanta_between_branches_μC_per_cm2": {"c": 210}, "shifts_along_the_polarisation_Å": {"Li1": 1.16, "Li2": 0.31, "Li3": 1.08, "Li4": 0.29, "Ta": 0.25, "Nb1": 0.27, "Nb2": 0.26, "Nb3": 0.26, "O1": 0.04, "O2": -0.04, "O3": -0.03, "O4": 0.03}, "reference_band_gap_eV": 3.12, "reference_energy_above_the_crystal_meV_per_atom": 25.1, "reference_structure": {"space_group": "R-3", "cell": {"a": 5.166, "c": 27.485}, "sites": [["Li", "6c", 0, 0, 0.1114], ["Li", "6c", 0, 0, 0.39], ["Ta", "3a", 0, 0, 0], ["Nb", "3b", 0, 0, 0.5], ["Nb", "6c", 0, 0, 0.2502], ["O", "18f", 0.0054, 0.3807, 0.1238], ["O", "18f", 0.0058, 0.3801, 0.6239]]}}, "ground_state": {"method": "r²SCAN", "program": "dft", "energy_above_hull_meV_per_atom": 1, "magnetic_order": "none"}, "notes_on_the_results": {"notes": ["The path has a gap at every point that was calculated.", "Another reference, in space group R32, lies 347 meV per atom above the crystal. Its unrelaxed path's barrier is 358 meV per atom. By that route the polarisation would be 132 μC/cm² along −c, since other atoms end in other places, and so more or less charge is carried across the crystal.", "The search went on to far references, which take a large shear, or a shift of over 1.2 Å for some atom or 0.56 Å as a root mean square. Their paths' values are printed only for comparison, since a real crystal may well not switch by so long a route.", "A far one, in space group R-3m, lies 159 meV per atom above the crystal. Its unrelaxed path's barrier is 159 meV per atom, and it carries 77.9 μC/cm²."]}, "run_times": {"this_property": ["r²SCAN relaxation, 3 runs (20 atoms): from 5 s (40 k-points, 2 steps) to 17 s (60 k-points, 20 steps) on 16 vCPUs (AMD EPYC), summing to 33 s.", "r²SCAN relaxation, 3 runs (20 atoms): from 8 s (32 k-points, 2 steps) to 21 s (49 k-points, 11 steps) on 4 vCPUs (AMD EPYC), summing to 41 s.", "r²SCAN single point, 2 runs (20 atoms): 5 s (196 k-points) and 8 s (168 k-points) on 16 vCPUs (AMD EPYC).", "r²SCAN single point, 2 runs (20 atoms, 196 k-points): 13 to 17 s each on 4 vCPUs (AMD EPYC).", "r²SCAN single point with band energies (20 atoms, 49 k-points, bands at 48 k-points): 7 s on 16 vCPUs (AMD EPYC).", "r²SCAN single point with band energies, 6 runs (20 atoms): from 7 s (32 k-points, bands at 3 k-points) to 17 s (49 k-points, bands at 36 k-points) on 4 vCPUs (AMD EPYC), summing to 62 s.", "r²SCAN single point with Berry-phase polarisation, 8 runs (20 atoms): from 34 s (5×5×5 k-mesh) to 55 s (6×6×6 k-mesh) on 4 vCPUs (AMD EPYC), summing to 5.7 min.", "r²SCAN single point with Berry-phase polarisation, 15 runs (20 atoms, 6×6×6 k-mesh): 17 to 34 s each on 16 vCPUs (AMD EPYC), summing to 6.5 min.", "The learned potential PET-OMat, screening of polarisation-switching paths (20 atoms, 5 paths): 37 s on 4 vCPUs (AMD EPYC).", "Together these used 2.5 vCPU-hours."]}}